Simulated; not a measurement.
{"formula": "Cs4La3CeS8", "space_group": "R-3m", "property": "electric field gradients and quadrupole couplings", "method": {"name": "r²SCAN+rVV10", "program": "dft", "known_error": "In our tests on 74 crystals, none a known magnet or with a U, 83 quadrupole couplings lay typically 10% from the measured ones, but small ones can be far off, and in four salts with nearly degenerate d orbitals Fe's Mössbauer splittings were mostly 1.6 to 3 times too large."}, "notes": ["The gradients are for atoms at rest. Vzz is the tensor's principal value of largest size. A coupling is the size of eQVzz/h, for the isotope's tabulated quadrupole moment Q (Stone, IAEA, INDC(NDS)-0833, 2021). A site's number counts its element's sites in the structure's order.", "Spin–orbit coupling is left out, which can move the gradients at and beside Ce. In our tests it moved some heavy elements' by next to nothing, and Bi's in Bi₂Se₃ by over half.", "The gradients are those of the magnetic state, whose order, uneven filling of the orbitals or slight distortion can give a site a gradient or an asymmetry that the structure's symmetry forbids. Where it makes a site's atoms differ, the largest is given. An NQR line leaves out the hyperfine field of that order, which would split it.", "The remaining notes are on the crystal's structure and ground state.", "r²SCAN leaves the 4f electron of trivalent Ce at the Fermi level, which can make an insulator a metal. A partly filled 4f shell has several states in r²SCAN, and a calculation can end in one that is up to 0.1 eV per atom above the lowest.", "Beside the open 4f shell of trivalent Ce, Eu or Yb, the gap in r²SCAN+rVV10 usually opens at the 4f levels, and was 4 to 8 times too narrow in our tests on five oxides.", "r²SCAN+rVV10 can choose the wrong magnetic order, or give one to a crystal that really has none."], "caution": "The crystal's structure or ground state is in some doubt; see the notes after the results.", "values": {"sites": {"Cs1": {"Vzz_1e21_V_per_m2": -13.4, "asymmetry": 0.0, "isotope": "133Cs", "quadrupole_coupling_size_MHz": 1.11, "highest_NQR_line_MHz": 0.237}, "Cs2": {"Vzz_1e21_V_per_m2": -13.9, "asymmetry": 0.03, "isotope": "133Cs", "quadrupole_coupling_size_MHz": 1.16, "highest_NQR_line_MHz": 0.248}, "La": {"Vzz_1e21_V_per_m2": 6.69, "asymmetry": 0.07, "Vzz_axis": "along c", "isotope": "139La", "quadrupole_coupling_size_MHz": 33.3, "highest_NQR_line_MHz": 7.14}, "Ce": {"Vzz_1e21_V_per_m2": null}, "S1": {"Vzz_1e21_V_per_m2": 0.37, "asymmetry": 0.0, "isotope": "33S", "quadrupole_coupling_size_MHz": 0.623, "highest_NQR_line_MHz": 0.312}, "S2": {"Vzz_1e21_V_per_m2": 0.32, "asymmetry": 0.72, "isotope": "33S", "quadrupole_coupling_size_MHz": 0.535, "highest_NQR_line_MHz": 0.29}}}, "structure": {"cell": {"a": 8.595, "c": 24.093}, "sites": [["Cs", "3a", 0, 0, 0], ["Cs", "9e", 0.5, 0, 0], ["La", "9d", 0.5, 0, 0.5], ["Ce", "3b", 0, 0, 0.5], ["S", "6c", 0, 0, 0.2299], ["S", "18h", 0.1654, 0.8346, 0.5629]], "relaxed_in": "r²SCAN+rVV10", "starting_structure": "a calculated one from the Alexandria database"}, "ground_state": {"method": "r²SCAN+rVV10", "program": "dft", "energy_above_hull_meV_per_atom": 2, "magnetic_order": "ferromagnetic", "kind_of_order_is_decided_in_this_method": false}, "notes_on_the_results": {"notes": ["In 10²¹ V/m², Vzz comes out as +5.18 (asymmetry 0.00) at Ce. That isn't given as a value, since the f shell may be partly filled, and this calculation can't be relied on for which of its orbitals are filled.", "Among the atoms of La, Vzz lies along 3 different directions.", "The remaining notes are on the crystal's structure and ground state.", "The magnetic order is undecided, since the lowest states are too close to rank with confidence. The spins lie 8.6 Å or more apart and hardly couple, so they would be paramagnetic at all but the lowest temperatures."]}, "run_times": {"this_property": ["r²SCAN+rVV10 single point with electric field gradients (16 atoms, 108 k-points, spin-polarised): 33 s on 16 vCPUs (AMD EPYC)."]}}